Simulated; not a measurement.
{"formula": "Hf2TiNbN", "space_group": "P4/mmm", "property": "plasma frequency and Fermi velocity", "method": {"name": "r²SCAN", "program": "The DFT code and BoltzTraP2 26.3.1", "known_error": "In our tests on 28 metals, its plasma frequencies missed the measured ones by 13% in the median and were mostly too high, most of all in the magnets Fe and FeSn, at 1.7 and 2.6 times the measured."}, "notes": ["BoltzTraP2 interpolated the bands from 231 irreducible k-points. The sums over the Fermi surface are at 300 K, without spin–orbit coupling. The plasma frequency is Drude's, unscreened. All electrons are taken to have one mean free path λ, which isn't calculated. Correlations that make electrons heavier are left out."], "values": {"plasma_frequency_eV": 4.35, "rms_fermi_velocity_1e5_m_per_s": 4.54, "resistivity_times_mean_free_path_1e-16_ohm_m2": 12.3, "lowest_plasma_frequency_eV": 4.31, "highest_plasma_frequency_eV": 4.36, "resistivity_times_mean_free_path_along_best_axis_1e-16_ohm_m2": 11.9, "resistivity_times_mean_free_path_along_worst_axis_1e-16_ohm_m2": 13.1}, "structure": {"cell": {"a": 4.493, "c": 4.088}, "sites": [["Hf", "2e", 0, 0.5, 0.5], ["Ti", "1a", 0, 0, 0], ["Nb", "1c", 0.5, 0.5, 0], ["N", "1b", 0, 0, 0.5]], "relaxed_in": "r²SCAN", "starting_structure": "a calculated one from the Alexandria database"}, "ground_state": {"method": "r²SCAN", "program": "dft", "energy_above_hull_meV_per_atom": 79, "magnetic_order": "none"}, "notes_on_the_results": {"notes": ["The plasma frequency is 4.36 eV in the ab plane and 4.31 along c, with a root mean square of 4.35. On their own k-mesh, these sums have 0.58 states per eV and atom at the Fermi level.", "The resistivity times λ is 11.9 × 10⁻¹⁶ Ω m² in the ab plane and 13.1 along c, with a harmonic mean of 12.3."]}, "run_times": {"this_property": ["r²SCAN single point with band energies, 3 runs (5 atoms, 504 k-points): from 11 s (bands at 231 k-points) to 13 s (bands at 320 k-points) on 4 vCPUs (AMD EPYC), summing to 36 s.", "BoltzTraP2, band interpolation and Boltzmann transport, 2 runs (5 atoms, 5 bands): 5 s (100 irreducible k-points) and 5 s (231 irreducible k-points) on 4 vCPUs (AMD EPYC).", "Together these used 3.1 vCPU-minutes."]}}